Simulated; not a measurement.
{"formula": "HfP2O7", "space_group": "P2_1/c", "property": "orbital make-up of the electronic states", "method": {"name": "r²SCAN, with Löwdin's projections of the states", "program": "our DFT code", "known_error": "In our tests on 61 crystals, our DFT code and VASP agreed within 0.05 eV on a centre and 1 point on a share nine times in ten, but another choice of orbitals often changes a share by 10 to 60% of itself, and typically moves a centre by 0.1 eV, or by 0.3 for an early metal's d and 0.7 for a metal's p."}, "notes": ["Our DFT code projects the states on free atoms' orbitals, made orthogonal by Löwdin's method, and our own script averages over energy, so counts and shares are approximate.", "A shell's centre is the mean energy of the middle 80% of its filled states, over all its element's atoms, and its marks are the means around their 10% and 90% points. Its count includes its share of the bonds, so a formally empty shell has one too.", "What a shell has below the lowest energy that is counted, as in the 2s bands of N, O and F, is left out, so its count can be short.", "Energies are from the valence-band top, and states are counted down to −12 eV. A shell may have gaps between its marks, so its centre is a mean and needn't be a level. Weight in a distant band can pull a mark far out, and the centre too.", "The shares of the highest filled and the lowest empty state are means over any states that are degenerate with them. Those within 0.3 eV can differ, since a flatter band nearby can outweigh that state.", "The rest of the states lies in shells that aren't named, such as most elements' outer s, or in no orbital, as between the atoms. Most metals' empty p shells aren't projected on, so their neighbours' counts and shares take in part of that weight.", "These states are calculated without spin–orbit coupling, which would split Hf 5d.", "The remaining notes are on the crystal's structure and ground state.", "The gap in r²SCAN is typically 20 to 30% too narrow, by our tests."], "caution": "The crystal's structure or ground state is in some doubt; see the notes after the results.", "structure": {"cell": {"a": 5.36, "b": 12.884, "c": 10.101, "beta": 122.06}, "sites": [["Hf", "4e", 0.1001, 0.1485, 0.3408], ["P", "4e", 0.3165, 0.6896, 0.5678], ["P", "4e", 0.4262, 0.0267, 0.6949], ["O", "4e", 0.1145, 0.6763, 0.3936], ["O", "4e", 0.1771, 0.7457, 0.1367], ["O", "4e", 0.1775, 0.525, 0.1996], ["O", "4e", 0.3187, 0.1147, 0.5778], ["O", "4e", 0.3585, 0.575, 0.6359], ["O", "4e", 0.3874, 0.0511, 0.3268], ["O", "4e", 0.3827, 0.2296, 0.8867]], "relaxed_in": "r²SCAN", "starting_structure": "a calculated one from the Materials Project"}, "values": {"filled_shells": {"Hf 5d": {"electrons_per_atom": 1.7, "centre_eV": -3.94, "lower_mark_eV": -7.1, "upper_mark_eV": -1.4}, "P 3p": {"electrons_per_atom": 1.1, "centre_eV": -5.27, "lower_mark_eV": -8.5, "upper_mark_eV": -2.2}, "O 2p": {"electrons_per_atom": 5.0, "centre_eV": -2.8, "lower_mark_eV": -6.7, "upper_mark_eV": -0.5}}, "shares_within_0.3_eV_of_the_valence_band_top_percent": {"O 2p": 98, "the rest": 1}, "shares_within_0.3_eV_of_the_conduction_band_bottom_percent": {"Hf 5d": 74, "P 3p": 11, "O 2p": 7, "the rest": 8}, "shares_of_the_highest_filled_state_percent": {"O 2p": 99, "the rest": 1}, "shares_of_the_lowest_empty_state_percent": {"Hf 5d": 75, "P 3p": 14, "O 2p": 4, "the rest": 7}}, "ground_state": {"method": "r²SCAN", "program": "our DFT code", "energy_above_hull_meV_per_atom": 0, "magnetic_order": "none"}, "notes_on_the_results": {"notes": ["The remaining notes are on the crystal's structure and ground state.", "Learned potentials relaxed some other structures of this formula and put them higher, and DFT didn't calculate them, so one may still be lower."]}, "run_times": {"this_property": ["Our DFT code, r²SCAN single point with density of states (40 atoms, 45 k-points, 385-point k-mesh for the density of states): 3.7 min on 16 vCPUs (Intel Xeon)."]}}